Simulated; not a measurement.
{"formula": "ZrIrSi", "space_group": "Pnma", "property": "orbital make-up of the electronic states", "method": {"name": "r²SCAN, with Löwdin's projections of the states", "program": "our DFT code", "known_error": "In our tests on 61 crystals, our DFT code and VASP agreed within 0.05 eV on a centre and 1 point on a share nine times in ten, but another choice of orbitals often changes a share by 10 to 60% of itself, and typically moves a centre by 0.1 eV, or by 0.3 for an early metal's d and 0.7 for a metal's p."}, "notes": ["Our DFT code projects the states on free atoms' orbitals, made orthogonal by Löwdin's method, and our own script averages over energy, so counts and shares are approximate.", "A shell's centre is the mean energy of the middle 80% of its filled states, over all its element's atoms, and its marks are the means around their 10% and 90% points. Its count includes its share of the bonds, so a formally empty shell has one too.", "Energies are from the Fermi level, and states are counted down to −12 eV, or −17 for Zr 4d and Si 3p. A shell may have gaps between its marks, so its centre is a mean and needn't be a level. Weight in a distant band can pull a mark far out, and the centre too.", "Densities of states are of both spins, and are converged to about 5%, except beside narrow peaks and in dips. Those at the Fermi level are averaged over about 0.1 eV, so beside a steep edge they take in its tail.", "The rest of the states lies in shells that aren't named, such as most elements' outer s, or in no orbital, as between the atoms. Most metals' empty p shells aren't projected on, so their neighbours' counts and shares take in part of that weight.", "These states are calculated without spin–orbit coupling, which would split Ir 5d."], "structure": {"cell": {"a": 6.569, "b": 3.961, "c": 7.395}, "sites": [["Zr", "4c", 0.0172, 0.25, 0.1825], ["Ir", "4c", 0.1509, 0.25, 0.5662], ["Si", "4c", 0.2794, 0.25, 0.8827]], "relaxed_in": "r²SCAN", "starting_structure": "a calculated one from the Materials Project"}, "values": {"filled_shells": {"Zr 4d": {"electrons_per_atom": 3.1, "centre_eV": -2.68, "lower_mark_eV": -6.9, "upper_mark_eV": -0.4}, "Ir 5d": {"electrons_per_atom": 8.0, "centre_eV": -3.58, "lower_mark_eV": -5.9, "upper_mark_eV": -1.5}, "Si 3p": {"electrons_per_atom": 2.9, "centre_eV": -4.1, "lower_mark_eV": -6.4, "upper_mark_eV": -1.1}}, "states_at_the_fermi_level_per_eV_per_atom": 0.56, "mean_states_per_eV_per_atom_in_ranges_from_the_fermi_level": {"−1.5 to 0 eV": 0.52, "−0.3 to 0 eV": 0.55, "0 to 0.3 eV": 0.5, "0 to 1.5 eV": 0.43}, "shares_at_the_fermi_level_percent": {"Zr 4d": 51, "Ir 5d": 29, "Si 3p": 12, "the rest": 7}, "states_at_the_fermi_level_per_eV_per_atom_of_its_element": {"Zr 4d": 0.87, "Ir 5d": 0.49, "Si 3p": 0.2}}, "ground_state": {"method": "r²SCAN", "program": "our DFT code", "energy_above_hull_meV_per_atom": 0, "magnetic_order": "none"}, "notes_on_the_results": {"notes": ["Within 1.5 eV of the Fermi level the density of states, per eV and atom and averaged over about 0.1 eV, is highest (0.86) at the lower end of that range. Within 1.5 eV of the Fermi level it is lowest (0.10) at +0.85 eV."]}, "run_times": {"this_property": ["Our DFT code, r²SCAN single point with density of states (12 atoms, 270 k-points, 1,530-point k-mesh for the density of states): 16 s on 16 vCPUs (AMD EPYC)."]}}